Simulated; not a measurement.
{"series": "Sn on Al's site in different crystals, at a charge of −1, as a scatterer of heat", "what_changes": "the host, in order of its own conductivity", "about": "These values are gathered from the members' own records, and the series may have further members that aren't given here. A pair of members is compared in the methods that have both. The methods disagree on it if two put it in opposite orders, each by more than any stated margin, and it's otherwise too close to tell if one is within that margin. Signs are counted likewise. A percentage is null where the mean size is within the margin. Agreement between methods doesn't show that they're right.", "quantities": [{"quantity": "the thermal resistivity that 1e20 defects per cm³ add at 300 K, in m K/kW", "methods_and_checks": ["Each value is from VASP's force constants in that method, our T-matrix for one defect, and phono3py's Boltzmann equation, with our own sum over the three lowest branches. HSE06 and PBEsol take part of their force constants from r²SCAN, so the three aren't independent. Scattering by free carriers is left out, and for dopants that give them the measured added resistivity is typically four times r²SCAN's. For other impurities r²SCAN's is typically off by a factor of 1.6, either way. Both missed our pass mark of 1.5. Defects nearly always lower the conductivity, so the tally of signs says little here."], "members": [{"member": "Al2O3", "r²SCAN": 12.4, "HSE06": 12.6, "PBEsol": 12.8}, {"member": "AlN", "r²SCAN": 7.91, "HSE06": 7.86, "PBEsol": 8.48}], "agreement": {"all methods": {"on_each_member's_sign": {"agree": 2, "disagree": 0}, "on_each_pair's_order": {"agree": 1, "disagree": 0}}, "HSE06 against r²SCAN": {"on_each_member's_sign": {"agree": 2, "disagree": 0}, "on_each_pair's_order": {"agree": 1, "disagree": 0}, "mean_difference": 0.075, "mean_absolute_difference_as_percent_of_the_mean_size": 1.2, "mean_absolute_difference_in_changes_between_members_as_percent_of_their_mean_size": 5.6}, "PBEsol against r²SCAN": {"on_each_member's_sign": {"agree": 2, "disagree": 0}, "on_each_pair's_order": {"agree": 1, "disagree": 0}, "mean_difference": 0.485, "mean_absolute_difference_as_percent_of_the_mean_size": 4.8, "mean_absolute_difference_in_changes_between_members_as_percent_of_their_mean_size": 3.8}}}, {"quantity": "the fall in the conductivity, as a mean over directions, at 300 K with 1e20 defects per cm³, in per cent", "methods_and_checks": ["Each value is from VASP's force constants in that method, our T-matrix for one defect, and phono3py's Boltzmann equation, with our own sum over the three lowest branches. HSE06 and PBEsol take part of their force constants from r²SCAN, so the three aren't independent. Scattering by free carriers is left out, and for dopants that give them the measured added resistivity is typically four times r²SCAN's. For other impurities r²SCAN's is typically off by a factor of 1.6, either way. Both missed our pass mark of 1.5. Defects nearly always lower the conductivity, so the tally of signs says little here."], "members": [{"member": "Al2O3", "r²SCAN": 32.4, "HSE06": 31.6, "PBEsol": 31.4}, {"member": "AlN", "r²SCAN": 72.8, "HSE06": 72.4, "PBEsol": 72.3}], "agreement": {"margin": 1.0, "all methods": {"on_each_member's_sign": {"agree": 2, "disagree": 0}, "on_each_pair's_order": {"agree": 1, "disagree": 0}}, "HSE06 against r²SCAN": {"on_each_member's_sign": {"agree": 2, "disagree": 0}, "on_each_pair's_order": {"agree": 1, "disagree": 0}, "mean_difference": -0.6, "mean_absolute_difference_as_percent_of_the_mean_size": 1.1, "mean_absolute_difference_in_changes_between_members_as_percent_of_their_mean_size": 1.0}, "PBEsol against r²SCAN": {"on_each_member's_sign": {"agree": 2, "disagree": 0}, "on_each_pair's_order": {"agree": 1, "disagree": 0}, "mean_difference": -0.75, "mean_absolute_difference_as_percent_of_the_mean_size": 1.4, "mean_absolute_difference_in_changes_between_members_as_percent_of_their_mean_size": 1.2}}}, {"quantity": "the guest's mean stiffness against being moved alone, as a change in per cent from that of the atom that it replaces", "methods_and_checks": ["Each value is from VASP's force constants in that method, our T-matrix for one defect, and phono3py's Boltzmann equation, with our own sum over the three lowest branches. HSE06 and PBEsol take part of their force constants from r²SCAN, so the three aren't independent. Scattering by free carriers is left out, and for dopants that give them the measured added resistivity is typically four times r²SCAN's. For other impurities r²SCAN's is typically off by a factor of 1.6, either way. Both missed our pass mark of 1.5."], "members": [{"member": "Al2O3", "r²SCAN": -20.0, "HSE06": -20.0, "PBEsol": -19.0}, {"member": "AlN", "r²SCAN": -32.0, "HSE06": -29.0, "PBEsol": -33.0}], "agreement": {"margin": 2.0, "all methods": {"on_each_member's_sign": {"agree": 2, "disagree": 0}, "on_each_pair's_order": {"agree": 1, "disagree": 0}}, "HSE06 against r²SCAN": {"on_each_member's_sign": {"agree": 2, "disagree": 0}, "on_each_pair's_order": {"agree": 1, "disagree": 0}, "mean_difference": 1.5, "mean_absolute_difference_as_percent_of_the_mean_size": 5.8, "mean_absolute_difference_in_changes_between_members_as_percent_of_their_mean_size": 25.0}, "PBEsol against r²SCAN": {"on_each_member's_sign": {"agree": 2, "disagree": 0}, "on_each_pair's_order": {"agree": 1, "disagree": 0}, "mean_difference": 0.0, "mean_absolute_difference_as_percent_of_the_mean_size": 3.8, "mean_absolute_difference_in_changes_between_members_as_percent_of_their_mean_size": 16.7}}}]}